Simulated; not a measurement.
{"formula": "Mn2I3Br3", "space_group": "Pm", "property": "magnetic ground state among collinear orders", "method": {"name": "r²SCAN+U+rVV10 (U = 1.7 eV on Mn)", "program": "dft", "known_error": "On oxides and halides with a U in our tests, it told rightly whether a magnet has a net moment or is an antiferromagnet in 158 of 184, missed measured ordered moments by 0.3 μB on average, and gave an order to 10 of 11 that really have none. Its competing phases and elements may have used any of our builds. Put on one zero, their energies agreed within 0.13 meV per atom in nine of ten, but about one magnetic run in fifty ended in another state."}, "notes": ["The moments are spins alone, and a site's is that within a sphere whose radius is about 0.4 of its atom's shortest bond.", "A label such as I1 counts that element's sites, in the structure's order.", "The values with spin–orbit coupling rest on a further run, with no atom moved and the spins started along c. All the others leave it out.", "The polarisation is averaged over about 0.1 eV.", "Moments that are too large can reverse the polarisation's sign, as they do in iron."], "caution": "Some of these results are doubtful; see the notes after them.", "structure": {"cell": {"a": 6.215, "b": 6.85, "c": 6.329, "beta": 109.36}, "sites": [["Mn", "2c", 0, 0.2608, 0], ["I", "1a", 0.0422, 0, 0.6502], ["I", "1a", 0.3328, 0, 0.3222], ["I", "1b", 0.6673, 0.5, 0.6676], ["Br", "1a", 0.6926, 0, -0.0026], ["Br", "1b", 0.3153, 0.5, 0.971], ["Br", "1b", 0.963, 0.5, 0.3059]], "relaxed_in": "r²SCAN+U+rVV10 (U = 1.7 eV on Mn)", "starting_structure": "a calculated one from the Open Quantum Materials Database"}, "values": {"magnetic_order": "ferromagnetic", "kind_of_order_is_decided_in_this_method": false, "net_moment_μB_per_formula_unit": 8.51, "magnetisation_T": 0.39, "site_moments_μB": {"Mn": 4.42, "I1": -0.17, "I2": -0.18, "I3": -0.22, "Br2": -0.06, "Br3": -0.05}, "spin_polarisation_at_fermi_level_percent": 10, "with_spin_orbit": {"sizes_of_spin_moments_μB": {"Mn": 4.42, "I": 0.17}, "net_spin_moment_μB_per_formula_unit": 8.63}, "without_it_on_the_same_k_points": {"sizes_of_spin_moments_μB": {"Mn": 4.42, "I": 0.19}, "net_spin_moment_μB_per_formula_unit": 8.54}, "list_of_orders": [{"order": "parallel spins", "energy_meV_per_magnetic_atom": 0}, {"order": "spins opposed in none of the Mn–Mn pairs at 3.27 Å, none at 3.58 Å, all at 6.22 Å and all at 6.33 Å", "energy_meV_per_magnetic_atom": 5.7}, {"order": "spins opposed in none of the Mn–Mn pairs at 3.27 Å, none at 3.58 Å, all at 6.22 Å and none at 6.33 Å", "energy_meV_per_magnetic_atom": 15.7}, {"order": "spins opposed in none of the Mn–Mn pairs at 3.27 Å, none at 3.58 Å, none at 6.22 Å and all at 6.33 Å", "energy_meV_per_magnetic_atom": 20}, {"order": "spins opposed in all of the Mn–Mn pairs at 3.27 Å, none at 3.58 Å, all at 6.22 Å and none at 6.33 Å", "energy_meV_per_magnetic_atom": 23}]}, "ground_state": {"method": "r²SCAN+U+rVV10", "program": "dft", "energy_above_hull_meV_per_atom": 189}, "notes_on_the_results": {"notes": ["By their coarse meshes of k-points, the list's energies can be several meV off.", "The magnetic order is undecided, since the lowest states are too close to rank with confidence. One of them has opposed spins and no net moment, and the values are for another.", "This is the lowest state found from 21 collinear starts. The list's distances and energies, per Mn, are from rougher runs with fewer k-points, on the structure relaxed from parallel spins. With the two compared states relaxed and with the full k-points, the best other state (spins opposed in none of the pairs at 3.27 Å, none at 3.58 Å, all at 6.22 Å and none at 6.33 Å) lies 2.5 meV per Mn higher. The list leaves out further states, from +23 up.", "The electrons with a U may settle in several states, and this is the lowest that a search found in this cell.", "The crystal comes out as a metal with its U, which suits insulators: a U favours moments, and an order of charges or orbitals that would open a gap can be missed."]}}